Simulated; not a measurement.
{"formula": "ScAu2", "space_group": "I4/mmm", "property": "formation and cohesive energy", "units": {"formation energy": "eV per atom", "cohesive energy": "eV per atom"}, "notes": ["These energies are for 0 K, without zero-point motion, and without spin–orbit coupling unless their method names it.", "The starting structure is a calculated one from the Materials Project, with 3 atoms in the primitive cell.", "A method without structure_from relaxed the crystal itself. Its time sums all of its runs on this crystal, with any search of magnetic orders. A method with structure_from starts from that ground state, whose runs its time leaves out, and so does one with relaxed_again_from, which then relaxes the crystal by its own method. Runs on elements and free atoms, which many crystals share, are mostly left out too. Machines differ, so like runs' times can differ severalfold. K-points are counted before symmetry."], "notes_on_several_methods": [{"methods": ["r²SCAN", "r²SCAN, corrected for spin–orbit coupling"], "note": "Its formation energy is from hcp Sc (space group P6_3/mmc, ferromagnetic in r²SCAN, unlike the real metal; the moments lower it by about 40 meV per atom) and fcc Au (space group Fm-3m)."}], "calculated": {"learned potentials": [{"method": "MACE-MPA-0 (a learned potential that was trained on PBE), at its own relaxed structure and not DFT's", "program": "UPET 0.3.1; MACE 0.3.16; ASE 3.30", "values": {"formation energy": -0.818}, "vCPU_hours": 0.22, "longest_run": "The learned potentials MACE-MPA-0, PET-MAD, PET-OMat and PET-OMATPES, relaxation in each (5 atoms): 30 s on 4 vCPUs (AMD EPYC)", "time_is_shared_with": ["PET-MAD", "PET-OMATPES", "PET-OMat"]}, {"method": "PET-MAD (a learned potential that was trained on r²SCAN), at its own relaxed structure and not DFT's", "program": "UPET 0.3.1; MACE 0.3.16; ASE 3.30", "values": {"formation energy": -0.863}, "vCPU_hours": 0.22, "longest_run": "The learned potentials MACE-MPA-0, PET-MAD, PET-OMat and PET-OMATPES, relaxation in each (5 atoms): 30 s on 4 vCPUs (AMD EPYC)", "time_is_shared_with": ["PET-OMATPES", "PET-OMat", "MACE-MPA-0"]}, {"method": "PET-OMat (a learned potential that was trained on PBE), at its own relaxed structure and not DFT's", "program": "UPET 0.3.1; MACE 0.3.16; ASE 3.30", "values": {"formation energy": -0.836}, "vCPU_hours": 0.22, "longest_run": "The learned potentials MACE-MPA-0, PET-MAD, PET-OMat and PET-OMATPES, relaxation in each (5 atoms): 30 s on 4 vCPUs (AMD EPYC)", "time_is_shared_with": ["PET-MAD", "PET-OMATPES", "MACE-MPA-0"]}, {"method": "PET-OMATPES (a learned potential that was trained on r²SCAN), at its own relaxed structure and not DFT's", "program": "UPET 0.3.1; MACE 0.3.16; ASE 3.30", "values": {"formation energy": -0.87}, "vCPU_hours": 0.22, "longest_run": "The learned potentials MACE-MPA-0, PET-MAD, PET-OMat and PET-OMATPES, relaxation in each (5 atoms): 30 s on 4 vCPUs (AMD EPYC)", "time_is_shared_with": ["PET-MAD", "PET-OMat", "MACE-MPA-0"]}], "the local density approximation": [{"method": "LDA", "program": "our DFT code", "notes": ["Its PAW files were made for PBE, and in tests two programs' LDA formation energies typically differed by 0.01 eV per atom, and by 0.02 in oxides."], "values": {"formation energy": -0.891}, "vCPU_hours": 0.034, "longest_run": "Our DFT code, LDA relaxation (3 atoms, 4,000 k-points, 4 steps): 9 s on 4 vCPUs (AMD EPYC)"}], "GGAs": [{"method": "AM05", "program": "VASP 6.6.1", "values": {"formation energy": -0.83}}, {"method": "BLYP", "program": "our DFT code", "values": {"formation energy": -0.886}, "vCPU_hours": 0.044, "longest_run": "Our DFT code, BLYP relaxation (3 atoms, 3,888 k-points, 6 steps): 13 s on 4 vCPUs (AMD EPYC)"}, {"method": "PBE", "program": "VASP 6.6.1", "values": {"formation energy": -0.83}}, {"method": "PBE", "program": "our DFT code", "values": {"formation energy": -0.831}, "vCPU_hours": 0.044, "longest_run": "Our DFT code, PBE relaxation (3 atoms, 4,000 k-points, 6 steps): 13 s on 4 vCPUs (AMD EPYC)"}, {"method": "PBEsol", "program": "our DFT code", "values": {"formation energy": -0.855}, "vCPU_hours": 0.039, "longest_run": "Our DFT code, PBEsol relaxation (3 atoms, 4,000 k-points, 6 steps): 12 s on 4 vCPUs (AMD EPYC)"}, {"method": "PBEsol", "program": "VASP 6.6.1", "values": {"formation energy": -0.855}}, {"method": "revPBE", "program": "our DFT code", "notes": ["Its formation energy is from hcp Sc (space group P6_3/mmc, ferromagnetic in revPBE, unlike the real metal) and fcc Au (space group Fm-3m)."], "values": {"formation energy": -0.813}, "vCPU_hours": 0.044, "longest_run": "Our DFT code, revPBE relaxation (3 atoms, 4,000 k-points, 6 steps): 13 s on 4 vCPUs (AMD EPYC)"}, {"method": "RPBE", "program": "our DFT code", "notes": ["Its formation energy is from hcp Sc (space group P6_3/mmc, ferromagnetic in RPBE, unlike the real metal) and fcc Au (space group Fm-3m)."], "values": {"formation energy": -0.806}, "vCPU_hours": 0.042, "longest_run": "Our DFT code, RPBE relaxation (3 atoms, 3,888 k-points, 5 steps): 12 s on 4 vCPUs (AMD EPYC)"}], "GGAs with dispersion forces": [{"method": "BEEF-vdW", "program": "VASP 6.6.1", "notes": ["Its formation energy is from hcp Sc (space group P6_3/mmc, ferromagnetic in BEEF-vdW, unlike the real metal) and fcc Au (space group Fm-3m)."], "values": {"formation energy": -0.774}}, {"method": "optB86b-vdW", "program": "VASP 6.6.1", "values": {"formation energy": -0.865}}, {"method": "optB88-vdW", "program": "VASP 6.6.1", "values": {"formation energy": -0.884}}, {"method": "PBE+D3", "program": "our DFT code", "values": {"formation energy": -0.854}, "vCPU_hours": 0.046, "longest_run": "Our DFT code, PBE+D3 relaxation (3 atoms, 4,000 k-points, 6 steps): 13 s on 4 vCPUs (AMD EPYC)"}, {"method": "rev-vdW-DF2", "program": "VASP 6.6.1", "values": {"formation energy": -0.865}}, {"method": "revPBE+D3", "program": "our DFT code", "values": {"formation energy": -0.857}, "vCPU_hours": 0.038, "longest_run": "Our DFT code, revPBE+D3 relaxation (3 atoms, 4,000 k-points, 4 steps): 10 s on 4 vCPUs (AMD EPYC)"}, {"method": "rVV10", "program": "VASP 6.6.1", "values": {"formation energy": -0.822}}, {"method": "vdW-DF-cx", "program": "VASP 6.6.1", "values": {"formation energy": -0.865}}, {"method": "vdW-DF2", "program": "VASP 6.6.1", "values": {"formation energy": -0.842}}, {"method": "vdW-DF3-opt2", "program": "VASP 6.6.1", "values": {"formation energy": -0.868}}, {"method": "BEEF-vdW, with its ensemble's spread", "program": "VASP 6.6.1", "relaxed_again_from": "r²SCAN", "uncertainty_of_the_calculation": {"formation energy": 0.14}, "values": {"formation energy": -0.774}}], "meta-GGAs": [{"method": "LAK", "program": "VASP 6.6.1", "notes": ["Its formation energy is from hcp Sc (space group P6_3/mmc, ferromagnetic in LAK, unlike the real metal) and fcc Au (space group Fm-3m)."], "values": {"formation energy": -0.776}}, {"method": "MS2", "program": "VASP 6.6.1", "notes": ["Its formation energy is from hcp Sc (space group P6_3/mmc, ferromagnetic in MS2, unlike the real metal) and fcc Au (space group Fm-3m)."], "values": {"formation energy": -0.845}}, {"method": "revTPSS", "program": "VASP 6.6.1", "notes": ["In our tests this functional took one or more elements, which it isn't run on, to energies that seem too low by over 0.1 eV per atom. A compound could do the same."], "values": {"formation energy": -0.805}}, {"method": "r²SCAN", "program": "our DFT code", "values": {"formation energy": -0.874, "cohesive energy": 4.5}, "vCPU_hours": 0.1, "longest_run": "Our DFT code, r²SCAN single point with density of states (3 atoms, 3,087 k-points): 13 s on 4 vCPUs (AMD EPYC)"}, {"method": "r²SCAN", "program": "VASP 6.6.1", "values": {"formation energy": -0.872, "cohesive energy": 4.47}}, {"method": "r²SCAN", "program": "ABINIT 10.8.3", "values": {"formation energy": -0.878}}, {"method": "r²SCAN+D3", "program": "our DFT code", "notes": ["Its formation energy is from hcp Sc (space group P6_3/mmc, ferromagnetic in r²SCAN+D3, unlike the real metal; the moments lower it by about 40 meV per atom) and fcc Au (space group Fm-3m)."], "values": {"formation energy": -0.887}, "vCPU_hours": 0.098, "longest_run": "Our DFT code, r²SCAN+D3 relaxation (3 atoms, 4,000 k-points, 4 steps): 14 s on 16 vCPUs (AMD EPYC)"}, {"method": "r²SCAN+D4", "program": "our DFT code", "notes": ["Its formation energy is from hcp Sc (space group P6_3/mmc, ferromagnetic in r²SCAN+D4, unlike the real metal; the moments lower it by about 40 meV per atom) and fcc Au (space group Fm-3m)."], "values": {"formation energy": -0.88}, "vCPU_hours": 0.071, "longest_run": "Our DFT code, r²SCAN+D4 single point with band energies (3 atoms, 864 k-points, bands at 348 k-points): 10 s on 4 vCPUs (AMD EPYC)"}, {"method": "r²SCAN+rVV10", "program": "our DFT code", "notes": ["Its formation energy is from hcp Sc (space group P6_3/mmc, ferromagnetic in r²SCAN+rVV10, unlike the real metal; the moments lower it by about 40 meV per atom) and fcc Au (space group Fm-3m)."], "values": {"formation energy": -0.869, "cohesive energy": 4.82}, "vCPU_hours": 0.082, "longest_run": "Our DFT code, r²SCAN+rVV10 single point with band energies (3 atoms, 864 k-points, bands at 348 k-points): 11 s on 4 vCPUs (AMD EPYC)"}, {"method": "SCAN", "program": "VASP 6.6.1", "notes": ["Its formation energy is from hcp Sc (space group P6_3/mmc, ferromagnetic in SCAN, unlike the real metal) and fcc Au (space group Fm-3m)."], "values": {"formation energy": -1.036}}, {"method": "r²SCAN+rVV10, corrected for spin–orbit coupling", "program": "our DFT code", "structure_from": "r²SCAN+rVV10", "spin_orbit_shift_from": {"formation energy": "r²SCAN+rVV10+SOC in our DFT code", "cohesive energy": "r²SCAN+rVV10+SOC in our DFT code"}, "notes": ["Its formation energy is from hcp Sc (space group P6_3/mmc, ferromagnetic in r²SCAN+rVV10, unlike the real metal; the moments lower it by about 40 meV per atom) and fcc Au (space group Fm-3m)."], "values": {"formation energy": -0.889}, "vCPU_hours": 0.08, "longest_run": "Our DFT code, r²SCAN+rVV10+SOC single point with density of states (3 atoms, 3,087 k-points): 18 s on 16 vCPUs (Intel Xeon)"}, {"method": "r²SCAN, corrected for spin–orbit coupling", "program": "our DFT code", "structure_from": "r²SCAN", "spin_orbit_shift_from": {"formation energy": "r²SCAN+SOC in our DFT code", "cohesive energy": "r²SCAN+SOC in our DFT code"}, "values": {"formation energy": -0.895}, "vCPU_hours": 0.053, "longest_run": "Our DFT code, r²SCAN+SOC single point with density of states (3 atoms, 3,087 k-points): 12 s on 16 vCPUs (AMD EPYC)"}], "hybrid functionals": [{"method": "B3LYP", "program": "our DFT code", "notes": ["Its formation energy is from hcp Sc (space group P6_3/mmc, ferromagnetic in the lowest state that our search found in B3LYP, unlike the real metal) and fcc Au (space group Fm-3m)."], "values": {"formation energy": -0.906}, "vCPU_hours": 1.4, "longest_run": "Our DFT code, B3LYP relaxation (3 atoms, 432 k-points, 6 steps): 4.8 min on 16 vCPUs (AMD EPYC)"}, {"method": "HSE06", "program": "our DFT code", "notes": ["Its formation energy is from hcp Sc (space group P6_3/mmc, ferromagnetic in the lowest state that our search found in HSE06, unlike the real metal; the moments lower it by about 60 meV per atom) and fcc Au (space group Fm-3m)."], "values": {"formation energy": -0.853}, "vCPU_hours": 0.5, "longest_run": "Our DFT code, HSE06 relaxation (3 atoms, 432 k-points, 4 steps): 86 s on 16 vCPUs (Intel Xeon)"}, {"method": "HSE06", "program": "VASP 6.6.1", "notes": ["Its formation energy is from hcp Sc (space group P6_3/mmc, ferromagnetic in the lowest state that our search found in HSE06, unlike the real metal; the moments lower it by about 60 meV per atom) and fcc Au (space group Fm-3m)."], "values": {"formation energy": -0.847}}, {"method": "HSE06+D3", "program": "our DFT code", "notes": ["Its formation energy is from hcp Sc (space group P6_3/mmc, ferromagnetic in the lowest state that our search found in HSE06+D3, unlike the real metal; the moments lower it by about 60 meV per atom) and fcc Au (space group Fm-3m)."], "values": {"formation energy": -0.896}, "vCPU_hours": 26, "longest_run": "Our DFT code, HSE06+D3 relaxation (3 atoms, 512 k-points, 5 steps): 96 min on 16 vCPUs (AMD EPYC)"}, {"method": "HSEsol", "program": "our DFT code", "notes": ["Its formation energy is from hcp Sc (space group P6_3/mmc, ferromagnetic in the lowest state that our search found in HSEsol, unlike the real metal) and fcc Au (space group Fm-3m)."], "values": {"formation energy": -0.88}, "vCPU_hours": 0.92, "longest_run": "Our DFT code, HSEsol relaxation (3 atoms, 432 k-points, 5 steps): 3.1 min on 16 vCPUs (AMD EPYC)"}, {"method": "PBE0", "program": "our DFT code", "notes": ["Its formation energy is from hcp Sc (space group P6_3/mmc, ferromagnetic in the lowest state that our search found in PBE0, unlike the real metal) and fcc Au (space group Fm-3m)."], "values": {"formation energy": -0.853}, "vCPU_hours": 0.59, "longest_run": "Our DFT code, PBE0 relaxation (3 atoms, 432 k-points, 4 steps): 1.9 min on 16 vCPUs (AMD EPYC)"}, {"method": "r²SCAN0", "program": "our DFT code", "notes": ["Its formation energy is from hcp Sc (space group P6_3/mmc, ferromagnetic in the lowest state that our search found in r²SCAN0, unlike the real metal) and fcc Au (space group Fm-3m)."], "values": {"formation energy": -0.894}, "vCPU_hours": 0.53, "longest_run": "Our DFT code, r²SCAN0 relaxation (3 atoms, 432 k-points, 4 steps): 98 s on 16 vCPUs (Intel Xeon)"}, {"method": "r²SCANh", "program": "our DFT code", "notes": ["Its formation energy is from hcp Sc (space group P6_3/mmc, ferromagnetic in the lowest state that our search found in r²SCANh, unlike the real metal; the moments lower it by about 75 meV per atom) and fcc Au (space group Fm-3m)."], "values": {"formation energy": -0.883}, "vCPU_hours": 0.58, "longest_run": "Our DFT code, r²SCANh relaxation (3 atoms, 432 k-points, 4 steps): 1.8 min on 16 vCPUs (Intel Xeon)"}, {"method": "HSE06, corrected for spin–orbit coupling", "program": "our DFT code", "structure_from": "HSE06", "spin_orbit_shift_from": {"formation energy": "r²SCAN+SOC in our DFT code"}, "notes": ["Its formation energy is from hcp Sc (space group P6_3/mmc, ferromagnetic in the lowest state that our search found in HSE06, unlike the real metal; the moments lower it by about 60 meV per atom) and fcc Au (space group Fm-3m)."], "values": {"formation energy": -0.873}, "vCPU_hours": 0.036, "longest_run": "Our DFT code, r²SCAN+SOC single point with density of states (3 atoms, 3,087 k-points): 8 s on 16 vCPUs (AMD EPYC)"}], "the RPA": [{"method": "RPA", "program": "VASP 6.6.1", "structure_from": "r²SCAN", "uncertainty_of_the_calculation": {"formation energy": 0.03, "cohesive energy": 0.12}, "notes": ["The RPA's orbitals, r²SCAN's and not PBEsol's, were chosen here partly because they matched measured energies and volumes slightly better, in tests that may have included this crystal."], "values": {"formation energy": -0.83, "cohesive energy": 4.33}}]}, "without_a_value": [{"methods": ["r²SCAN-L in VASP"], "why": "Our set-up doesn't run it."}, {"methods": ["OFR2 in VASP"], "why": "Our set-up doesn't run it."}, {"methods": ["AFQMC on cohesion, on r²SCAN in our DFT code"], "why": "Our set-up doesn't run it: As it's set up here, AFQMC walks closed shells at one k-point, so it takes only an insulator without moments, and this crystal isn't one."}, {"methods": ["diffusion Monte Carlo on cohesion, on r²SCAN in our DFT code"], "why": "Our set-up doesn't run it: As it's set up here, diffusion Monte Carlo takes only an insulator without moments, and this crystal isn't one."}]}